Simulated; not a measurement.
{"formula": "CrNi2Rh3", "space_group": "Cmmm", "property": "magnetic ground state among collinear orders", "method": {"name": "r²SCAN", "program": "dft", "known_error": "On metals of V to Ni other than oxides and halides in our tests, it told rightly whether a magnet has a net moment or is an antiferromagnet in 82 of 96, made strong magnets' net moments 14% too large on average, and gave moments to 13 of 22 that have no magnetic order. Its competing phases and elements may have used any of our builds. Put on one zero, their energies agreed within 0.13 meV per atom in nine of ten, but about one magnetic run in fifty ended in another state."}, "notes": ["The moments are spins alone, and a site's is that within a sphere whose radius is about 0.4 of its atom's shortest bond.", "A label such as Ni1 counts that element's sites, in the structure's order.", "Moments that are too large can reverse the polarisation's sign, as they do in iron.", "r²SCAN puts the magnetic metals Cr, Fe and Co too low in energy beside many of their compounds, so one that has been made can seem unstable, most of all where that element is among its competing phases.", "In our tests r²SCAN made most magnetic metals' net moments too large, a few by over half. A weak moment can be several times too large, and even a large one may not be real."], "caution": "Some of these results are doubtful; see the notes after them.", "structure": {"cell": {"a": 3.768, "b": 11.302, "c": 7.168}, "sites": [["Cr", "4i", 0, 0.3415, 0], ["Ni", "2a", 0, 0, 0], ["Ni", "2d", 0, 0, 0.5], ["Ni", "4j", 0, 0.3286, 0.5], ["Rh", "4l", 0, 0.5, 0.2554], ["Rh", "8n", 0, 0.1663, 0.2491]], "relaxed_in": "r²SCAN", "starting_structure": "a calculated one from the Alexandria database"}, "values": {"magnetic_order": "ferrimagnetic", "kind_of_order_is_decided_in_this_method": true, "net_moment_μB_per_formula_unit": 0.57, "magnetisation_T": 0.087, "site_moments_μB": {"Cr": -2.59, "Ni1": 0.72, "Ni2": 0.95, "Ni3": 0.97, "Rh1": 0.64, "Rh2": 0.55}, "spin_polarisation_at_fermi_level_percent": -60, "list_of_orders": [{"order": "the ground state's order (spins opposed in none of the Ni3–Ni3 pairs at 2.60 Å, none of the Cr–Cr pairs at 2.77 Å and all of the Cr–Ni3 pairs at 3.56 Å)", "energy_meV_per_magnetic_atom": -72}, {"order": "spins opposed in none of the Ni3–Ni3 pairs at 2.60 Å, all of the Cr–Cr pairs at 2.77 Å, half of the Cr–Ni3 pairs at 3.56 Å and none of the Cr–Cr pairs at 3.61 Å", "energy_meV_per_magnetic_atom": -55}, {"order": "spins opposed in none of the Ni3–Ni3 pairs at 2.60 Å, all of the Cr–Cr pairs at 2.77 Å, half of the Cr–Ni3 pairs at 3.56 Å and all of the Cr–Cr pairs at 3.61 Å", "energy_meV_per_magnetic_atom": -39}, {"order": "spins opposed in all of the Ni3–Ni3 pairs at 2.60 Å, all of the Cr–Cr pairs at 2.77 Å and none of the Cr–Ni3 pairs at 3.56 Å (0.4 to 0.8 μB on Ni)", "energy_meV_per_magnetic_atom": -35}, {"order": "parallel spins", "energy_meV_per_magnetic_atom": 0}]}, "ground_state": {"method": "r²SCAN", "program": "dft", "energy_above_hull_meV_per_atom": 71}, "notes_on_the_results": {"notes": ["By their coarse meshes of k-points, the list's energies can be several meV off.", "The polarisation is averaged over about 0.1 eV, and is negative since it favours the minority spin.", "Spins are opposed in all of the Cr–Ni1 pairs at 2.60 Å and in none of the Ni2–Ni3 pairs at 2.70 Å.", "This is the lowest state found from 28 collinear starts. The list's distances and energies, per Cr or Ni atom, are from rougher runs with fewer k-points, on the structure relaxed from parallel spins. With the two compared states relaxed and with the full k-points, this state lies 76 meV per Cr or Ni atom below parallel spins. The list leaves out further states, from −29 up."]}}